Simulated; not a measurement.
{"formula": "Rb3NdAc2S6", "space_group": "C2/m", "property": "refractive index and optical absorption", "method": {"name": "r²SCAN+rVV10 by independent particles, moved to HSE06's gap, without excitons, local fields, phonons or spin–orbit coupling", "program": "our DFT code", "known_error": "We have no test with 4f electrons held in the core, and in our tests on 54 other crystals with direct gaps over 1.2 eV, it missed the refractive index measured below the gap by 3% on average."}, "notes": ["The 4f electrons of Nd are held in the core, so every transition from or to them is missing, and the real crystal can absorb light below these onsets.", "Spin–orbit coupling, which is left out, may lower the onsets.", "The onsets share the error of HSE06's gap. In our tests on six semiconductors with 4f electrons in the core, HSE06's gap was narrower than the measured one, mostly an edge of absorption, by 0.35 eV on average and by up to 0.6.", "Coordinates of k are in the reciprocal axes of the conventional cell.", "The remaining notes are on the crystal's structure and ground state.", "Nd is calculated as trivalent, with its 4f electrons held in the core, so their moment and levels are left out. Its PAW file is pslibrary's, regenerated with an added f projector that was set by agreement with VASP.", "The gap in r²SCAN+rVV10 is usually too narrow, but the 4f levels that are left out, above all Pr's and Tb's, can really lie inside a wide gap, and make the real one narrower still."], "structure": {"cell": {"a": 7.544, "b": 13.066, "c": 8.032, "beta": 108.26}, "sites": [["Rb", "2a", 0, 0, 0], ["Rb", "4g", 0, 0.3329, 0], ["Nd", "2d", 0, 0.5, 0.5], ["Ac", "4h", 0, 0.1666, 0.5], ["S", "4i", 0.2463, 0, 0.7043], ["S", "8j", 0.2291, 0.339, 0.7045]], "relaxed_in": "r²SCAN+rVV10", "starting_structure": "a calculated one from the Alexandria database"}, "values": {"refractive_index_at_long_wavelengths": 2.09, "electronic_permittivity": 4.37, "refractive_index_at_589_nm": 2.18, "refractive_index_at_589_nm_by_polarisation": {"perpendicular to the ab plane": 2.1, "along b": 2.22, "along a": 2.22}, "birefringence_at_long_wavelengths": 0.091, "birefringence_at_589_nm": 0.111, "abbe_number": 16, "onset_of_direct_absorption_at_1_per_μm_eV": 3.72, "onset_above_band_gap_eV": 0.18, "onset_of_direct_absorption_at_10_per_μm_eV": 3.88, "direct_absorption_at_589_nm_per_μm": 0, "efficiency_of_an_ideal_solar_cell_0.5_μm_thick_by_direct_absorption_percent": 0.5}, "ground_state": {"method": "r²SCAN+rVV10", "program": "our DFT code", "energy_above_hull_meV_per_atom": 5, "magnetic_order_without_4f_moments": "none"}, "notes_on_the_results": {"notes": ["Every transition is moved up by 0.61 eV, which makes the least direct gap 3.68 eV, as in HSE06. The band gap in HSE06 is 3.54 eV, and without phonons nothing is absorbed between the two.", "The transition across r²SCAN+rVV10's least direct gap, at the zone-boundary point k = (0, 1, 0), is weak: its Kane energy 2|p|²/m is 0.01 eV, as a mean over polarisations. That is summed over the 2 transitions within about 0.03 eV of the lowest. The first transition at that point whose mean Kane energy is 1 eV or more lies 0.06 eV higher.", "The polarisations' onsets lie close together: their spread, from where one reaches 1 per μm to where all do, is 0.06 eV.", "Up to 11 eV, the mean ε₂, smoothed by 0.1 eV, has peaks of 4.3 at 4.8 eV and 6.6 at 7.1 eV."]}, "run_times": {"this_property": ["Our DFT code, HSE06 single point with band energies (12 atoms, 3×3×3 k-mesh, bands at 7 k-points): 2.1 min on 32 vCPUs (AMD EPYC).", "Our DFT code, r²SCAN+rVV10 single point with independent-particle optics, 2 runs (12 atoms, 45 k-points): 26 s (1 k-point for the optics, 57 empty bands) and 5.8 min (95 empty bands, k·p interpolation between the k-points) on 4 vCPUs (AMD EPYC).", "Together these used 91 vCPU-minutes."]}}